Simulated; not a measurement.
{"material": "amorphous Ge₃₇Se₆₃", "family": "infrared chalcogenide glasses", "design": {"base": "Ge", "second": "Se", "second_percent": 63, "third": null, "third_percent": 0, "fourth": null, "fourth_percent": 0}, "nominal_atomic_percent": {"Ge": 37.0, "Se": 63.0}, "method": "One cell of this glass, which learned potentials quenched from the melt and DFT then relaxed. One cell's values scatter about the glass's. The melts were cooled under a load, which was chosen to bring six trial glasses near their measured densities. So fast a quench leaves more disorder than a real glass has, and the composition may really crystallise or unmix. VASP then calculated the cells in r²SCAN+rVV10 at one k-point, without spin. A cell counts as relaxed if no force is over 0.15 eV/Å. A learned potential proposes how the ions follow a strain or a field, and directions in which it slides are pinned. That can leave one cell's modulus a fifth too high. The moduli are Voigt's averages, an upper bound. Neighbours are counted within 0.4 Å of the sum of their covalent radii but not across four-membered rings, and their means are over the atoms. The mean bond length averages each kind of bond's median. The formation energy is from the elements' crystals and molecules, whose runs had their own cutoff and k-meshes, with no correction. The electrons' responses are plain r²SCAN's. The spectrum is of independent electrons on a finer mesh, with the empty bands raised by HSE06's shift. Tauc's line is fitted where α is 100,000 to 400,000 per cm. The index is at 1550 nm, from that spectrum alone. The index leaves out the defects' absorption, below the Tauc gap or under 0.25 eV in r²SCAN. A nearly gapless cell's index can be a fifth from the others'.", "check_against_measurements": {"summary": "Against measurements on chalcogenide films and glasses, this method's mean error, and its root-mean-square error in a change, were: density 3% low and 4% (32 cases, and 1 with no value); Young's modulus 14% low and 20% (32 cases); index 7% high and 11% (18 cases); dielectric constant κ 4% high and 24% (8 cases, and 2 with no value); Tauc gap 22% low and 29% (27 cases). Over amorphous materials of all sorts, they were 1% high and 2% for 50 bond lengths, and 1% high and 13% for 53 coordination numbers. Between like materials the Tauc gap did no better than predicting no change. There were too few cases to judge dielectric constant κ. No formation energy or thermal conductivity was compared.", "properties": {"density": {"bar": "met", "least_change_taken_as_resolved": "10%"}, "Young's modulus": {"bar": "missed, with an error in a change of 20%, against a bar of 13% and 44% for predicting no change", "least_change_taken_as_resolved": "22%"}, "refractive index": {"bar": "missed, with an error in a change of 11%, against a bar of 3.5% and 22% for predicting no change", "least_change_taken_as_resolved": "13%"}, "mean bond length": {"bar": "missed, with an error in a change of 2.7% among films, against a bar of 2% and 22% for predicting no change", "least_change_taken_as_resolved": "4%"}, "mean coordination number": {"bar": "missed, with an error in a change of 13% (15% among films), against a bar of 10% and 69% for predicting no change", "least_change_taken_as_resolved": "17%"}}, "failed": {"Tauc gap, between like materials": "an error in a change of 29%, against a bar of 9% and 24% for predicting no change"}}, "atoms_in_the_cell": {"Ge": 37, "Se": 63}, "density_g_per_cm3": 4.168, "youngs_modulus_gpa": 16.337, "mean_coordination": 2.7, "mean_bond_length_angstrom": 2.391, "formation_energy_ev_per_atom": -0.197, "static_dielectric_constant": 10.122, "refractive_index": 2.552, "tauc_gap_ev": 1.424, "bulk_modulus_gpa": 13.468, "shear_modulus_gpa": 6.294, "electronic_dielectric_constant": 6.28, "hse06_gap_between_levels_at_gamma_ev": 1.699, "failures": [], "structure_from_the_learned_potential": {"cubic_cell_side_angstrom": 14.366, "positions_angstrom": {"Ge": [[4.42, 10.088, 2.451], [0.131, 5.631, 0.853], [4.373, 5.563, 7.226], [1.755, 5.996, 8.659], [13.306, 2.627, 2.484], [8.084, 4.725, 3.713], [0.689, 11.801, 5.302], [4.155, 12.947, 10.085], [8.131, 13.049, 7.066], [10.424, 9.553, 13.199], [10.164, 7.612, 10.238], [0.628, 14.118, 7.939], [7.3, 1.213, 4.972], [6.695, 10.309, 12.405], [7.6, 5.87, 7.371], [1.121, 4.724, 11.888], [10.098, 0.859, 11.217], [1.15, 1.254, 4.927], [9.538, 2.712, 1.91], [11.293, 5.961, 8.1], [6.05, 3.136, 1.135], [6.82, 1.448, 9.43], [4.03, 14.313, 6.867], [7.685, 9.348, 2.456], [3.63, 4.91, 13.511], [13.97, 7.813, 6.606], [8.922, 4.315, 10.412], [2.502, 2.733, 1.915], [9.143, 11.631, 10.346], [13.507, 0.18, 9.901], [1.222, 12.325, 12.148], [13.14, 9.44, 4.174], [12.993, 13.775, 12.828], [5.535, 8.76, 5.023], [6.169, 12.149, 4.6], [3.801, 10.384, 13.391], [12.152, 8.396, 1.022]], "Se": [[2.526, 14.12, 11.527], [5.842, 3.986, 3.341], [9.896, 7.892, 7.907], [8.33, 6.495, 11.239], [10.233, 3.121, 11.989], [2.168, 5.332, 6.417], [13.368, 13.251, 6.56], [2.565, 5.152, 1.351], [6.29, 11.331, 1.818], [8.533, 10.801, 13.82], [13.574, 11.512, 3.262], [13.167, 1.527, 4.552], [5.956, 4.026, 6.553], [11.334, 8.212, 3.206], [0.67, 7.993, 4.507], [12.052, 6.195, 10.318], [5.254, 7.822, 7.152], [12.9, 5.642, 6.439], [13.462, 12.26, 10.905], [13.4, 4.967, 2.82], [7.205, 10.064, 10.165], [10.661, 7.299, 13.878], [8.494, 6.523, 5.097], [2.116, 10.189, 11.719], [9.341, 2.684, 4.384], [7.581, 10.005, 4.971], [9.236, 5.039, 1.652], [9.746, 4.11, 8.12], [12.007, 10.621, 0.183], [2.468, 6.663, 12.391], [11.004, 9.742, 10.888], [6.677, 3.651, 10.239], [1.544, 1.81, 7.232], [0.821, 8.165, 8.621], [2.512, 12.599, 8.032], [5.884, 12.32, 7.257], [11.25, 0.423, 9.17], [7.807, 1.538, 0.827], [8.649, 13.44, 4.742], [0.607, 1.692, 1.065], [4.281, 1.571, 0.878], [4.512, 1.04, 9.238], [0.356, 4.356, 9.689], [0.121, 7.981, 0.75], [13.71, 1.471, 11.904], [5.962, 4.942, 13.881], [2.703, 3.047, 12.449], [2.577, 10.462, 1.062], [5.27, 12.185, 12.9], [7.826, 0.012, 11.028], [2.595, 3.019, 4.214], [13.565, 4.65, 13.291], [11.528, 1.802, 1.099], [12.522, 9.656, 6.455], [9.673, 11.538, 7.882], [0.257, 12.816, 14.282], [8.239, 1.109, 7.462], [10.638, 13.745, 13.047], [5.404, 7.848, 2.752], [3.948, 5.821, 9.546], [2.132, 13.637, 4.231], [3.818, 10.435, 4.724], [5.298, 8.558, 13.272]]}}, "structure_relaxed_by_dft": {"cubic_cell_side_angstrom": 14.507, "positions_angstrom": {"Ge": [[4.082, 9.813, 2.055], [0.274, 5.607, 0.841], [4.537, 5.704, 7.311], [1.892, 6.012, 8.747], [13.749, 2.293, 2.037], [8.113, 4.859, 3.993], [0.765, 11.82, 5.382], [3.956, 13.051, 10.298], [7.878, 13.165, 7.087], [10.447, 9.573, 13.425], [10.327, 7.594, 10.452], [0.44, 14.312, 7.923], [7.213, 1.309, 5.026], [6.609, 10.501, 12.602], [7.731, 5.987, 7.625], [1.38, 4.769, 11.994], [10.154, 0.786, 11.118], [1.204, 1.116, 4.834], [9.939, 3.106, 2.089], [11.446, 5.929, 8.29], [6.349, 3.43, 1.297], [6.765, 1.416, 9.559], [4.068, 14.339, 6.998], [7.744, 9.366, 2.629], [3.852, 5.127, 13.703], [14.122, 7.752, 6.725], [8.988, 4.261, 10.564], [2.762, 2.799, 1.866], [8.987, 11.69, 10.462], [13.475, 14.501, 9.903], [0.877, 12.632, 12.116], [13.406, 9.333, 4.194], [12.906, 0.221, 13.424], [5.542, 8.786, 4.957], [5.806, 12.063, 4.322], [3.676, 11.124, 13.631], [12.342, 8.371, 1.042]], "Se": [[2.362, 14.376, 11.671], [5.901, 4.042, 3.55], [10.157, 7.939, 8.109], [8.475, 6.46, 11.415], [10.321, 2.998, 12.036], [2.336, 5.303, 6.522], [13.482, 13.326, 6.39], [2.69, 5.261, 1.402], [6.194, 11.22, 1.903], [8.499, 10.734, 14.075], [13.935, 11.364, 3.231], [13.447, 1.12, 4.064], [6.122, 4.122, 6.742], [11.603, 8.081, 3.246], [0.737, 7.827, 4.647], [12.223, 6.175, 10.515], [5.338, 7.957, 7.166], [13.038, 5.585, 6.615], [13.614, 12.224, 10.587], [13.604, 4.628, 2.618], [7.101, 10.044, 10.376], [10.855, 7.287, 14.016], [8.738, 6.563, 5.457], [2.102, 10.621, 11.921], [9.255, 2.816, 4.655], [7.446, 10.221, 5.116], [9.062, 5.449, 1.928], [9.789, 4.151, 8.269], [12.075, 10.606, 0.27], [2.598, 6.785, 12.529], [10.955, 9.792, 11.085], [6.719, 3.615, 10.436], [1.256, 1.871, 7.11], [0.867, 8.15, 8.704], [2.353, 12.827, 8.145], [5.68, 12.393, 7.48], [11.283, 0.429, 9.047], [8.128, 1.986, 0.852], [8.515, 13.63, 4.842], [1.122, 1.566, 0.79], [4.643, 1.813, 0.875], [4.469, 1.013, 9.462], [0.532, 4.368, 9.822], [0.197, 7.971, 0.786], [13.802, 1.56, 11.675], [6.115, 5.355, 14.276], [3.083, 3.211, 12.583], [2.691, 11.766, 1.104], [5.452, 12.591, 12.935], [7.88, 14.455, 11.062], [2.628, 2.933, 4.189], [13.968, 4.578, 13.388], [11.955, 1.604, 0.633], [12.682, 9.593, 6.469], [9.46, 11.711, 8.006], [14.403, 13.095, 14.255], [8.093, 1.067, 7.577], [10.801, 13.765, 12.8], [5.947, 7.542, 3.039], [4.078, 5.928, 9.649], [2.298, 13.619, 4.353], [3.759, 10.338, 4.609], [4.979, 9.071, 13.62]]}}, "run_times": ["melt and quench on a learned NEP in LAMMPS, and an anneal on PET-MAD-S 1.6, 6 runs (100 atoms): 695 to 2,226 s each on 4 vCPUs (AMD EPYC, Intel Xeon).", "r²SCAN+rVV10 relaxation in VASP, 6 runs (100 atoms): 314 to 1,450 s each on 16 vCPUs (AMD EPYC, Intel Xeon).", "r²SCAN response to a field in VASP, 4 runs (100 atoms): 1,008 to 1,135 s each on 16 vCPUs (Intel Xeon).", "r²SCAN+rVV10 force constants in VASP, 4 runs (100 atoms): 441 to 494 s each on 16 vCPUs (AMD EPYC, Intel Xeon).", "r²SCAN+rVV10 elastic constants in VASP, 6 runs (100 atoms): 695 to 1,020 s each on 16 vCPUs (AMD EPYC, Intel Xeon).", "HSE06 levels in VASP, 4 runs (100 atoms): 159 to 249 s each on 16 vCPUs (AMD EPYC, Intel Xeon).", "r²SCAN optical spectrum in VASP, 4 runs (100 atoms): 367 to 663 s each on 16 vCPUs (AMD EPYC, Intel Xeon)."]}